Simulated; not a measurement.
{"material": "amorphous B₂Ge₂O₇ on 4H-SiC", "family": "amorphous insulators on GaN and silicon carbide", "design": {"channel": "4H-SiC", "host": "Ge", "guest": "B", "share": 0.5, "nitrogen": 0}, "what": "one periodic stack of amorphous B₂Ge₂O₇ and 4H-SiC(0001), with two interfaces", "formula": "B20C120Ge20H24O82Si120", "method": "Quenched from the melt with the learned potential PET-MAD, and partly relaxed in r²SCAN with the channel's inner planes held. The barriers use this stack's line-up, HSE06 edges for the channel, and dielectric-dependent PBE0 edges for the vibrating glass. The channel is two mirrored halves, whose backs are capped with hydrogen and face each other across a gap.", "check_against_measurements": {"summary": "Barriers for holes were compared with 18 photoemission values from three groups, mostly of simple oxides on GaN. A change of insulator within one group's values was 0.63 eV off, against 1.03 eV for predicting no change, but among the metal oxides alone it was hardly better than predicting no change. Barriers for electrons failed the same check (1.6 eV off, no better than no change), and oxynitrides, the interface's own dipole and the other properties are unchecked.", "properties": {"barrier for holes": {"bar": "missed, with an error in a change of 0.63 eV, where 0.5 was allowed and predicting no change gives 1.03", "least_change_taken_as_resolved": "0.65 eV"}}, "failed": {"barrier for electrons": "an error in a change of 1.63 eV, against a bar of 0.50 and 1.60 for predicting no change"}}, "known_limit": "Against 12 measured cases on GaN and SiC, ten of this method's conduction edges were within about 0.8 eV, as often high as low. MgO's was about 3 eV too low, and that of an oxide of Al and Ti 1.5 eV too high. So a change in the barrier for electrons between insulators was no better than predicting none.", "caveats": ["By our own rule, a cell is partly crystallised if its cations' strongest Bragg peak is over half a perfect crystal's. Glassy ones have 0.15 to 0.4 of it, and some lie between.", "The hybrid's gaps of these glasses can miss those of real films by about 2 eV either way. Silica's is 9.9 eV against a measured 8.9 (Afanas'ev and Stesmans, 2000), and MgO's barriers on GaN are 2.3 eV for holes and 0.1 for electrons, against a measured 1.2 and 2.8 (Supardan and colleagues, 2019)."], "quench_ps": 13.8, "partly_crystallised": false, "strongest_bragg_peak_of_the_cations": 0.136, "barriers_ev": {"electrons": 1.271, "holes": 3.893}, "r2scan_gap_at_one_k_point_ev": 2.738, "largest_force_left_ev_angstrom": 0.09, "structure_from_learned_potential": {"lattice_angstrom": [[9.228, 5.328, 0.0], [-9.228, 5.328, 0.0], [0.0, 0.0, 45.478]], "sites_fractional": [["Si", 0.9994, 0.507, 0.6034], ["Si", 0.1656, 0.8358, 0.6023], ["Si", 0.0039, 0.0057, 0.6022], ["Si", 0.1673, 0.3386, 0.6026], ["Si", 0.3366, 0.6721, 0.6032], ["Si", 0.3334, 0.1688, 0.6019], ["Si", 0.4988, 0.5031, 0.6008], ["Si", 0.6733, 0.8392, 0.6047], ["Si", 0.5076, 0.0042, 0.6024], ["Si", 0.6648, 0.3352, 0.6003], ["Si", 0.8301, 0.6664, 0.6012], ["Si", 0.8301, 0.1749, 0.6049], ["C", 0.1681, 0.6703, 0.5892], ["C", 0.3349, 0.0013, 0.5895], ["C", 0.1681, 0.1714, 0.5884], ["C", 0.3329, 0.5039, 0.5888], ["C", 0.5044, 0.8351, 0.5893], ["C", 0.4979, 0.3352, 0.5877], ["C", 0.6668, 0.6711, 0.5884], ["C", 0.836, 0.0074, 0.5904], ["C", 0.6677, 0.1716, 0.5876], ["C", 0.8334, 0.5023, 0.5878], ["C", 0.9983, 0.8352, 0.5888], ["C", 0.9997, 0.3387, 0.5903], ["Si", 0.167, 0.6672, 0.5475], ["Si", 0.3337, 1.0, 0.5475], ["Si", 0.1668, 0.1676, 0.5471], ["Si", 0.333, 0.5007, 0.5472], ["Si", 0.5011, 0.8333, 0.5477], ["Si", 0.4993, 0.3332, 0.5467], ["Si", 0.6667, 0.668, 0.5471], ["Si", 0.8333, 0.0014, 0.5481], ["Si", 0.6671, 0.1673, 0.5469], ["Si", 0.8336, 0.5002, 0.5468], ["Si", 0.9994, 0.8335, 0.5472], ["Si", 0.9994, 0.3341, 0.548], ["C", 0.1667, 0.5, 0.5335], ["C", 0.3333, 0.8333, 0.5335], ["C", 0.1667, 1.0, 0.5335], ["C", 0.3333, 0.3333, 0.5335], ["C", 0.5, 0.6667, 0.5335], ["C", 0.5, 0.1667, 0.5335], ["C", 0.6667, 0.5, 0.5335], ["C", 0.8333, 0.8333, 0.5335], ["C", 0.6667, 1.0, 0.5335], ["C", 0.8333, 0.3333, 0.5335], ["C", 0.0, 0.6667, 0.5335], ["C", 0.0, 0.1667, 0.5335], ["Si", 0.1667, 0.5, 0.4919], ["Si", 0.3333, 0.8333, 0.4919], ["Si", 0.1667, 1.0, 0.4919], ["Si", 0.3333, 0.3333, 0.4919], ["Si", 0.5, 0.6667, 0.4919], ["Si", 0.5, 0.1667, 0.4919], ["Si", 0.6667, 0.5, 0.4919], ["Si", 0.8333, 0.8333, 0.4919], ["Si", 0.6667, 1.0, 0.4919], ["Si", 0.8333, 0.3333, 0.4919], ["Si", 0.0, 0.6667, 0.4919], ["Si", 0.0, 0.1667, 0.4919], ["C", 0.1667, 0.6667, 0.478], ["C", 0.3333, 0.0, 0.478], ["C", 0.1667, 0.1667, 0.478], ["C", 0.3333, 0.5, 0.478], ["C", 0.5, 0.8333, 0.478], ["C", 0.5, 0.3333, 0.478], ["C", 0.6667, 0.6667, 0.478], ["C", 0.8333, 0.0, 0.478], ["C", 0.6667, 0.1667, 0.478], ["C", 0.8333, 0.5, 0.478], ["C", 0.0, 0.8333, 0.478], ["C", 0.0, 0.3333, 0.478], ["Si", 0.1667, 0.6667, 0.4365], ["Si", 0.3333, 0.0, 0.4365], ["Si", 0.1667, 0.1667, 0.4365], ["Si", 0.3333, 0.5, 0.4365], ["Si", 0.5, 0.8333, 0.4365], ["Si", 0.5, 0.3333, 0.4365], ["Si", 0.6667, 0.6667, 0.4365], ["Si", 0.8333, 0.0, 0.4365], ["Si", 0.6667, 0.1667, 0.4365], ["Si", 0.8333, 0.5, 0.4365], ["Si", 0.0, 0.8333, 0.4365], ["Si", 0.0, 0.3333, 0.4365], ["C", 1.0, 0.5, 0.4228], ["C", 0.1667, 0.8333, 0.4228], ["C", 0.0, 0.0, 0.4228], ["C", 0.1667, 0.3333, 0.4228], ["C", 0.3333, 0.6667, 0.4228], ["C", 0.3333, 0.1667, 0.4228], ["C", 0.5, 0.5, 0.4228], ["C", 0.6667, 0.8333, 0.4228], ["C", 0.5, 1.0, 0.4228], ["C", 0.6667, 0.3333, 0.4228], ["C", 0.8333, 0.6667, 0.4228], ["C", 0.8333, 0.1667, 0.4228], ["Si", 1.0, 0.5, 0.3811], ["Si", 0.1667, 0.8333, 0.3811], ["Si", 0.0, 0.0, 0.3811], ["Si", 0.1667, 0.3333, 0.3811], ["Si", 0.3333, 0.6667, 0.3811], ["Si", 0.3333, 0.1667, 0.3811], ["Si", 0.5, 0.5, 0.3811], ["Si", 0.6667, 0.8333, 0.3811], ["Si", 0.5, 1.0, 0.3811], ["Si", 0.6667, 0.3333, 0.3811], ["Si", 0.8333, 0.6667, 0.3811], ["Si", 0.8333, 0.1667, 0.3811], ["C", 0.1667, 0.6667, 0.3673], ["C", 0.3333, 0.0, 0.3673], ["C", 0.1667, 0.1667, 0.3673], ["C", 0.3333, 0.5, 0.3673], ["C", 0.5, 0.8333, 0.3673], ["C", 0.5, 0.3333, 0.3673], ["C", 0.6667, 0.6667, 0.3673], ["C", 0.8333, 0.0, 0.3673], ["C", 0.6667, 0.1667, 0.3673], ["C", 0.8333, 0.5, 0.3673], ["C", 0.0, 0.8333, 0.3673], ["C", 0.0, 0.3333, 0.3673], ["H", 0.1667, 0.6667, 0.3437], ["H", 0.3333, 0.0, 0.3437], ["H", 0.1667, 0.1667, 0.3437], ["H", 0.3333, 0.5, 0.3437], ["H", 0.5, 0.8333, 0.3437], ["H", 0.5, 0.3333, 0.3437], ["H", 0.6667, 0.6667, 0.3437], ["H", 0.8333, 0.0, 0.3437], ["H", 0.6667, 0.1667, 0.3437], ["H", 0.8333, 0.5, 0.3437], ["H", 0.0, 0.8333, 0.3437], ["H", 0.0, 0.3333, 0.3437], ["Si", 0.9994, 0.4957, 0.0013], ["Si", 0.1638, 0.8394, 0.9978], ["Si", 0.9966, 0.9996, 0.999], ["Si", 0.1608, 0.3339, 0.0001], ["Si", 0.3331, 0.6696, 0.0019], ["Si", 0.335, 0.1715, 0.0004], ["Si", 0.4966, 0.4997, 0.0014], ["Si", 0.6549, 0.8269, 0.9985], ["Si", 0.5018, 0.0037, 0.0002], ["Si", 0.6612, 0.3336, 0.0005], ["Si", 0.8326, 0.6638, 0.9998], ["Si", 0.8224, 0.1635, 0.999], ["C", 0.1643, 0.6702, 0.0128], ["C", 0.3323, 0.0012, 0.0126], ["C", 0.1641, 0.1673, 0.0129], ["C", 0.3293, 0.4998, 0.0144], ["C", 0.4983, 0.836, 0.0148], ["C", 0.4985, 0.3354, 0.0154], ["C", 0.6658, 0.667, 0.0132], ["C", 0.8266, 0.9967, 0.0115], ["C", 0.6634, 0.169, 0.0146], ["C", 0.8322, 0.4979, 0.0135], ["C", 0.9975, 0.8339, 0.0133], ["C", 0.9928, 0.3267, 0.0144], ["Si", 0.1663, 0.6681, 0.055], ["Si", 0.333, 0.9998, 0.0549], ["Si", 0.1661, 0.1669, 0.0549], ["Si", 0.3325, 0.4996, 0.0556], ["Si", 0.5003, 0.8342, 0.0557], ["Si", 0.4998, 0.3335, 0.056], ["Si", 0.6669, 0.6673, 0.0551], ["Si", 0.8319, 0.9992, 0.0544], ["Si", 0.6663, 0.1673, 0.0556], ["Si", 0.833, 0.4994, 0.0553], ["Si", 0.9998, 0.8335, 0.055], ["Si", 0.9982, 0.3314, 0.0555], ["C", 0.1667, 0.5, 0.0691], ["C", 0.3333, 0.8333, 0.0691], ["C", 0.1667, 1.0, 0.0691], ["C", 0.3333, 0.3333, 0.0691], ["C", 0.5, 0.6667, 0.0691], ["C", 0.5, 0.1667, 0.0691], ["C", 0.6667, 0.5, 0.0691], ["C", 0.8333, 0.8333, 0.0691], ["C", 0.6667, 1.0, 0.0691], ["C", 0.8333, 0.3333, 0.0691], ["C", 0.0, 0.6667, 0.0691], ["C", 0.0, 0.1667, 0.0691], ["Si", 0.1667, 0.5, 0.1107], ["Si", 0.3333, 0.8333, 0.1107], ["Si", 0.1667, 1.0, 0.1107], ["Si", 0.3333, 0.3333, 0.1107], ["Si", 0.5, 0.6667, 0.1107], ["Si", 0.5, 0.1667, 0.1107], ["Si", 0.6667, 0.5, 0.1107], ["Si", 0.8333, 0.8333, 0.1107], ["Si", 0.6667, 1.0, 0.1107], ["Si", 0.8333, 0.3333, 0.1107], ["Si", 0.0, 0.6667, 0.1107], ["Si", 0.0, 0.1667, 0.1107], ["C", 0.1667, 0.6667, 0.1246], ["C", 0.3333, 0.0, 0.1246], ["C", 0.1667, 0.1667, 0.1246], ["C", 0.3333, 0.5, 0.1246], ["C", 0.5, 0.8333, 0.1246], ["C", 0.5, 0.3333, 0.1246], ["C", 0.6667, 0.6667, 0.1246], ["C", 0.8333, 0.0, 0.1246], ["C", 0.6667, 0.1667, 0.1246], ["C", 0.8333, 0.5, 0.1246], ["C", 0.0, 0.8333, 0.1246], ["C", 0.0, 0.3333, 0.1246], ["Si", 0.1667, 0.6667, 0.1661], ["Si", 0.3333, 0.0, 0.1661], ["Si", 0.1667, 0.1667, 0.1661], ["Si", 0.3333, 0.5, 0.1661], ["Si", 0.5, 0.8333, 0.1661], ["Si", 0.5, 0.3333, 0.1661], ["Si", 0.6667, 0.6667, 0.1661], ["Si", 0.8333, 0.0, 0.1661], ["Si", 0.6667, 0.1667, 0.1661], ["Si", 0.8333, 0.5, 0.1661], ["Si", 0.0, 0.8333, 0.1661], ["Si", 0.0, 0.3333, 0.1661], ["C", 1.0, 0.5, 0.1798], ["C", 0.1667, 0.8333, 0.1798], ["C", 0.0, 0.0, 0.1798], ["C", 0.1667, 0.3333, 0.1798], ["C", 0.3333, 0.6667, 0.1798], ["C", 0.3333, 0.1667, 0.1798], ["C", 0.5, 0.5, 0.1798], ["C", 0.6667, 0.8333, 0.1798], ["C", 0.5, 1.0, 0.1798], ["C", 0.6667, 0.3333, 0.1798], ["C", 0.8333, 0.6667, 0.1798], ["C", 0.8333, 0.1667, 0.1798], ["Si", 1.0, 0.5, 0.2215], ["Si", 0.1667, 0.8333, 0.2215], ["Si", 0.0, 0.0, 0.2215], ["Si", 0.1667, 0.3333, 0.2215], ["Si", 0.3333, 0.6667, 0.2215], ["Si", 0.3333, 0.1667, 0.2215], ["Si", 0.5, 0.5, 0.2215], ["Si", 0.6667, 0.8333, 0.2215], ["Si", 0.5, 1.0, 0.2215], ["Si", 0.6667, 0.3333, 0.2215], ["Si", 0.8333, 0.6667, 0.2215], ["Si", 0.8333, 0.1667, 0.2215], ["C", 0.1667, 0.6667, 0.2353], ["C", 0.3333, 0.0, 0.2353], ["C", 0.1667, 0.1667, 0.2353], ["C", 0.3333, 0.5, 0.2353], ["C", 0.5, 0.8333, 0.2353], ["C", 0.5, 0.3333, 0.2353], ["C", 0.6667, 0.6667, 0.2353], ["C", 0.8333, 0.0, 0.2353], ["C", 0.6667, 0.1667, 0.2353], ["C", 0.8333, 0.5, 0.2353], ["C", 0.0, 0.8333, 0.2353], ["C", 0.0, 0.3333, 0.2353], ["H", 0.1667, 0.6667, 0.2589], ["H", 0.3333, 0.0, 0.2589], ["H", 0.1667, 0.1667, 0.2589], ["H", 0.3333, 0.5, 0.2589], ["H", 0.5, 0.8333, 0.2589], ["H", 0.5, 0.3333, 0.2589], ["H", 0.6667, 0.6667, 0.2589], ["H", 0.8333, 0.0, 0.2589], ["H", 0.6667, 0.1667, 0.2589], ["H", 0.8333, 0.5, 0.2589], ["H", 0.0, 0.8333, 0.2589], ["H", 0.0, 0.3333, 0.2589], ["O", 0.2713, 0.3124, 0.7851], ["O", 0.4194, 0.1494, 0.8044], ["B", 0.8305, 0.6503, 0.8491], ["B", 0.2025, 0.3529, 0.6677], ["O", 0.1934, 0.0842, 0.9145], ["O", 0.472, 0.0833, 0.6783], ["O", 0.5673, 0.618, 0.8779], ["O", 0.4075, 0.9446, 0.9021], ["Ge", 0.385, 0.0663, 0.7103], ["B", 0.2617, 0.2254, 0.9054], ["O", 0.2014, 0.007, 0.8301], ["O", 0.498, 0.2895, 0.8677], ["O", 0.8542, 0.0997, 0.7666], ["O", 0.1161, 0.42, 0.862], ["O", 0.0301, 0.183, 0.8057], ["Ge", 0.5935, 0.4665, 0.8822], ["O", 0.0172, 0.4816, 0.9661], ["O", 0.5062, 0.5025, 0.6368], ["Ge", 0.4988, 0.3496, 0.9478], ["O", 0.3513, 0.1905, 0.9649], ["B", 0.4754, 0.7498, 0.95], ["O", 0.1705, 0.6868, 0.6865], ["B", 0.1764, 0.271, 0.8084], ["O", 0.4058, 0.3292, 0.914], ["O", 0.5271, 0.0162, 0.9641], ["O", 0.818, 0.1911, 0.6401], ["Ge", 0.0459, 0.6819, 0.6616], ["O", 0.5381, 0.4405, 0.8199], ["O", 0.4563, 0.7704, 0.9213], ["O", 0.9968, 0.5269, 0.6395], ["O", 0.6695, 0.4964, 0.919], ["O", 0.9579, 0.8877, 0.7942], ["O", 0.4689, 0.2403, 0.7256], ["Ge", 0.1753, 0.0939, 0.661], ["O", 0.9742, 0.7241, 0.8422], ["Ge", 0.5351, 0.279, 0.8302], ["O", 0.3622, 0.9357, 0.7354], ["Ge", 0.7376, 0.1534, 0.8455], ["B", 0.8453, 0.9991, 0.8648], ["O", 0.1331, 0.4777, 0.9231], ["B", 0.8901, 0.1185, 0.796], ["O", 0.768, 0.5279, 0.8652], ["Ge", 0.7524, 0.9019, 0.6769], ["O", 0.6414, 0.1225, 0.7577], ["O", 0.7557, 0.7223, 0.8418], ["O", 0.4179, 0.6068, 0.7859], ["B", 0.7211, 0.5032, 0.7633], ["O", 0.1491, 0.8341, 0.6385], ["B", 0.7877, 0.1821, 0.7627], ["O", 0.6976, 0.8385, 0.6405], ["O", 0.7891, 0.1529, 0.963], ["O", 0.3493, 0.6784, 0.9662], ["B", 0.3547, 0.8057, 0.9109], ["O", 0.4952, 0.494, 0.9655], ["O", 0.6564, 0.7572, 0.7015], ["B", 0.058, 0.9218, 0.7724], ["B", 0.6563, 0.0915, 0.9484], ["B", 0.6735, 0.7382, 0.8635], ["O", 0.1296, 0.6078, 0.7736], ["B", 0.2738, 0.0524, 0.8041], ["O", 0.3267, 0.1653, 0.638], ["Ge", 0.5027, 0.9388, 0.7566], ["O", 0.208, 0.7181, 0.9079], ["O", 0.5791, 0.8383, 0.743], ["O", 0.6539, 0.1031, 0.9184], ["O", 0.7622, 0.4675, 0.7377], ["O", 0.7001, 0.0239, 0.6876], ["B", 0.1139, 0.4965, 0.8377], ["Ge", 0.9513, 0.4856, 0.7867], ["Ge", 0.4519, 0.4629, 0.789], ["O", 0.612, 0.803, 0.9628], ["O", 0.9309, 0.9676, 0.6909], ["Ge", 0.6442, 0.3562, 0.7105], ["O", 0.9511, 0.8058, 0.9149], ["Ge", 0.8585, 0.6238, 0.9273], ["O", 0.815, 0.6447, 0.6376], ["O", 0.5805, 0.0685, 0.8671], ["O", 0.5415, 0.0078, 0.6365], ["Ge", 0.6525, 0.4931, 0.6521], ["O", 0.5898, 0.4999, 0.7634], ["O", 0.7716, 0.0737, 0.8145], ["O", 0.9564, 0.5459, 0.9143], ["O", 0.6996, 0.2778, 0.8272], ["O", 0.737, 0.292, 0.6895], ["O", 0.8395, 0.6539, 0.9643], ["O", 0.6555, 0.3413, 0.6364], ["O", 0.2045, 0.0051, 0.7771], ["Ge", 0.0851, 0.9414, 0.9379], ["O", 0.2339, 0.3161, 0.836], ["Ge", 0.2948, 0.6679, 0.7934], ["O", 0.1716, 0.3463, 0.6383], ["B", 0.5544, 0.7795, 0.7154], ["O", 0.9417, 0.712, 0.688], ["O", 0.4309, 0.7528, 0.7015], ["Ge", 0.0118, 0.899, 0.8314], ["O", 0.197, 0.2771, 0.8873], ["O", 0.8767, 0.3283, 0.7658], ["O", 0.0214, 0.0103, 0.6383], ["O", 0.3448, 0.6788, 0.6388], ["O", 0.2436, 0.469, 0.6851], ["B", 0.1005, 0.5827, 0.9148], ["B", 0.0987, 0.4326, 0.9511], ["O", 0.9996, 0.0005, 0.963], ["Ge", 0.3028, 0.6472, 0.6761], ["O", 0.8197, 0.5421, 0.7865], ["B", 0.1792, 0.3355, 0.8622], ["O", 0.1895, 0.2349, 0.6821], ["O", 0.9645, 0.9917, 0.8564], ["O", 0.0038, 0.8623, 0.745], ["O", 0.1486, 0.3492, 0.9642], ["O", 0.6198, 0.4792, 0.6887], ["O", 0.2405, 0.6188, 0.83], ["O", 0.1609, 0.8597, 0.9614], ["O", 0.7103, 0.8772, 0.8706], ["O", 0.644, 0.3327, 0.9642], ["B", 0.5515, 0.0389, 0.8964], ["O", 0.4064, 0.8557, 0.7891], ["Ge", 0.0056, 0.8727, 0.7076], ["Ge", 0.6566, 0.1336, 0.6652], ["O", 0.1937, 0.9969, 0.6936], ["O", 0.8617, 0.1353, 0.8687], ["O", 0.9862, 0.4427, 0.8224]]}, "structure_after_r2scan": {"lattice_angstrom": [[9.228, 5.328, 0.0], [-9.228, 5.328, 0.0], [0.0, 0.0, 45.478]], "sites_fractional": [["Si", 0.0009, 0.503, 0.6031], ["Si", 0.1663, 0.8328, 0.6028], ["Si", 0.0014, 0.004, 0.6014], ["Si", 0.169, 0.3359, 0.6029], ["Si", 0.3374, 0.6693, 0.6016], ["Si", 0.33, 0.1623, 0.6034], ["Si", 0.4996, 0.5003, 0.6013], ["Si", 0.6737, 0.8356, 0.6036], ["Si", 0.5114, 0.0014, 0.6023], ["Si", 0.6648, 0.3323, 0.6007], ["Si", 0.8311, 0.6642, 0.6019], ["Si", 0.8327, 0.173, 0.6036], ["C", 0.1681, 0.6681, 0.589], ["C", 0.3366, 0.9985, 0.5903], ["C", 0.1683, 0.1688, 0.5886], ["C", 0.334, 0.5009, 0.5887], ["C", 0.505, 0.8325, 0.5885], ["C", 0.4961, 0.3308, 0.5886], ["C", 0.6674, 0.6673, 0.5884], ["C", 0.8346, 0.0046, 0.5894], ["C", 0.6687, 0.1704, 0.5874], ["C", 0.8343, 0.5001, 0.5883], ["C", 0.9993, 0.8337, 0.5893], ["C", 0.0027, 0.3367, 0.5899], ["Si", 0.1668, 0.6669, 0.5474], ["Si", 0.3341, 0.9996, 0.5479], ["Si", 0.1672, 0.1675, 0.5472], ["Si", 0.3334, 0.5, 0.5472], ["Si", 0.5014, 0.833, 0.5473], ["Si", 0.4985, 0.3321, 0.5472], ["Si", 0.6667, 0.667, 0.5471], ["Si", 0.8331, 0.0009, 0.5476], ["Si", 0.6671, 0.1674, 0.5468], ["Si", 0.8337, 0.4998, 0.547], ["Si", 0.9994, 0.8329, 0.5474], ["Si", 0.0003, 0.3339, 0.5478], ["C", 0.1667, 0.5, 0.5335], ["C", 0.3333, 0.8333, 0.5335], ["C", 0.1667, 1.0, 0.5335], ["C", 0.3333, 0.3333, 0.5335], ["C", 0.5, 0.6667, 0.5335], ["C", 0.5, 0.1667, 0.5335], ["C", 0.6667, 0.5, 0.5335], ["C", 0.8333, 0.8333, 0.5335], ["C", 0.6667, 1.0, 0.5335], ["C", 0.8333, 0.3333, 0.5335], ["C", 0.0, 0.6667, 0.5335], ["C", 0.0, 0.1667, 0.5335], ["Si", 0.1667, 0.5, 0.4919], ["Si", 0.3333, 0.8333, 0.4919], ["Si", 0.1667, 1.0, 0.4919], ["Si", 0.3333, 0.3333, 0.4919], ["Si", 0.5, 0.6667, 0.4919], ["Si", 0.5, 0.1667, 0.4919], ["Si", 0.6667, 0.5, 0.4919], ["Si", 0.8333, 0.8333, 0.4919], ["Si", 0.6667, 1.0, 0.4919], ["Si", 0.8333, 0.3333, 0.4919], ["Si", 0.0, 0.6667, 0.4919], ["Si", 0.0, 0.1667, 0.4919], ["C", 0.1667, 0.6667, 0.478], ["C", 0.3333, 0.0, 0.478], ["C", 0.1667, 0.1667, 0.478], ["C", 0.3333, 0.5, 0.478], ["C", 0.5, 0.8333, 0.478], ["C", 0.5, 0.3333, 0.478], ["C", 0.6667, 0.6667, 0.478], ["C", 0.8333, 0.0, 0.478], ["C", 0.6667, 0.1667, 0.478], ["C", 0.8333, 0.5, 0.478], ["C", 0.0, 0.8333, 0.478], ["C", 0.0, 0.3333, 0.478], ["Si", 0.1667, 0.6667, 0.4365], ["Si", 0.3333, 0.0, 0.4365], ["Si", 0.1667, 0.1667, 0.4365], ["Si", 0.3333, 0.5, 0.4365], ["Si", 0.5, 0.8333, 0.4365], ["Si", 0.5, 0.3333, 0.4365], ["Si", 0.6667, 0.6667, 0.4365], ["Si", 0.8333, 0.0, 0.4365], ["Si", 0.6667, 0.1667, 0.4365], ["Si", 0.8333, 0.5, 0.4365], ["Si", 0.0, 0.8333, 0.4365], ["Si", 0.0, 0.3333, 0.4365], ["C", 1.0, 0.5, 0.4228], ["C", 0.1667, 0.8333, 0.4228], ["C", 0.0, 0.0, 0.4228], ["C", 0.1667, 0.3333, 0.4228], ["C", 0.3333, 0.6667, 0.4228], ["C", 0.3333, 0.1667, 0.4228], ["C", 0.5, 0.5, 0.4228], ["C", 0.6667, 0.8333, 0.4228], ["C", 0.5, 1.0, 0.4228], ["C", 0.6667, 0.3333, 0.4228], ["C", 0.8333, 0.6667, 0.4228], ["C", 0.8333, 0.1667, 0.4228], ["Si", 1.0, 0.5, 0.3811], ["Si", 0.1667, 0.8333, 0.3811], ["Si", 0.0, 0.0, 0.3811], ["Si", 0.1667, 0.3333, 0.3811], ["Si", 0.3333, 0.6667, 0.3811], ["Si", 0.3333, 0.1667, 0.3811], ["Si", 0.5, 0.5, 0.3811], ["Si", 0.6667, 0.8333, 0.3811], ["Si", 0.5, 1.0, 0.3811], ["Si", 0.6667, 0.3333, 0.3811], ["Si", 0.8333, 0.6667, 0.3811], ["Si", 0.8333, 0.1667, 0.3811], ["C", 0.1667, 0.6667, 0.3673], ["C", 0.3333, 0.0, 0.3673], ["C", 0.1667, 0.1667, 0.3673], ["C", 0.3333, 0.5, 0.3673], ["C", 0.5, 0.8333, 0.3673], ["C", 0.5, 0.3333, 0.3673], ["C", 0.6667, 0.6667, 0.3673], ["C", 0.8333, 0.0, 0.3673], ["C", 0.6667, 0.1667, 0.3673], ["C", 0.8333, 0.5, 0.3673], ["C", 0.0, 0.8333, 0.3673], ["C", 0.0, 0.3333, 0.3673], ["H", 0.1667, 0.6667, 0.3437], ["H", 0.3333, 0.0, 0.3437], ["H", 0.1667, 0.1667, 0.3437], ["H", 0.3333, 0.5, 0.3437], ["H", 0.5, 0.8333, 0.3437], ["H", 0.5, 0.3333, 0.3437], ["H", 0.6667, 0.6667, 0.3437], ["H", 0.8333, 0.0, 0.3437], ["H", 0.6667, 0.1667, 0.3437], ["H", 0.8333, 0.5, 0.3437], ["H", 0.0, 0.8333, 0.3437], ["H", 0.0, 0.3333, 0.3437], ["Si", 0.0011, 0.4944, 0.0013], ["Si", 0.1646, 0.8362, 0.9985], ["Si", 0.9978, 0.9978, 0.999], ["Si", 0.1619, 0.332, 0.0005], ["Si", 0.3342, 0.6682, 0.0018], ["Si", 0.335, 0.1693, 0.0008], ["Si", 0.4975, 0.4978, 0.0011], ["Si", 0.6564, 0.8253, 0.9988], ["Si", 0.5032, 0.002, 0.0003], ["Si", 0.6625, 0.3313, 0.001], ["Si", 0.8336, 0.6619, 0.0], ["Si", 0.8246, 0.1627, 0.9995], ["C", 0.1654, 0.6684, 0.013], ["C", 0.3333, 0.9996, 0.0127], ["C", 0.1645, 0.1654, 0.0131], ["C", 0.3308, 0.4987, 0.0142], ["C", 0.4992, 0.8346, 0.0149], ["C", 0.4992, 0.3338, 0.0154], ["C", 0.6666, 0.6651, 0.0131], ["C", 0.8282, 0.9955, 0.0115], ["C", 0.6646, 0.1673, 0.0148], ["C", 0.8335, 0.4964, 0.0136], ["C", 0.998, 0.832, 0.0134], ["C", 0.9941, 0.3259, 0.0147], ["Si", 0.1665, 0.6677, 0.0551], ["Si", 0.3334, 0.9996, 0.0549], ["Si", 0.1661, 0.1665, 0.055], ["Si", 0.3329, 0.4994, 0.0556], ["Si", 0.5002, 0.834, 0.0557], ["Si", 0.4999, 0.3334, 0.056], ["Si", 0.6669, 0.6668, 0.0551], ["Si", 0.8322, 0.9988, 0.0544], ["Si", 0.6664, 0.167, 0.0557], ["Si", 0.8333, 0.499, 0.0553], ["Si", 0.9997, 0.8331, 0.055], ["Si", 0.9982, 0.3312, 0.0556], ["C", 0.1667, 0.5, 0.0691], ["C", 0.3333, 0.8333, 0.0691], ["C", 0.1667, 1.0, 0.0691], ["C", 0.3333, 0.3333, 0.0691], ["C", 0.5, 0.6667, 0.0691], ["C", 0.5, 0.1667, 0.0691], ["C", 0.6667, 0.5, 0.0691], ["C", 0.8333, 0.8333, 0.0691], ["C", 0.6667, 1.0, 0.0691], ["C", 0.8333, 0.3333, 0.0691], ["C", 0.0, 0.6667, 0.0691], ["C", 0.0, 0.1667, 0.0691], ["Si", 0.1667, 0.5, 0.1107], ["Si", 0.3333, 0.8333, 0.1107], ["Si", 0.1667, 1.0, 0.1107], ["Si", 0.3333, 0.3333, 0.1107], ["Si", 0.5, 0.6667, 0.1107], ["Si", 0.5, 0.1667, 0.1107], ["Si", 0.6667, 0.5, 0.1107], ["Si", 0.8333, 0.8333, 0.1107], ["Si", 0.6667, 1.0, 0.1107], ["Si", 0.8333, 0.3333, 0.1107], ["Si", 0.0, 0.6667, 0.1107], ["Si", 0.0, 0.1667, 0.1107], ["C", 0.1667, 0.6667, 0.1246], ["C", 0.3333, 0.0, 0.1246], ["C", 0.1667, 0.1667, 0.1246], ["C", 0.3333, 0.5, 0.1246], ["C", 0.5, 0.8333, 0.1246], ["C", 0.5, 0.3333, 0.1246], ["C", 0.6667, 0.6667, 0.1246], ["C", 0.8333, 0.0, 0.1246], ["C", 0.6667, 0.1667, 0.1246], ["C", 0.8333, 0.5, 0.1246], ["C", 0.0, 0.8333, 0.1246], ["C", 0.0, 0.3333, 0.1246], ["Si", 0.1667, 0.6667, 0.1661], ["Si", 0.3333, 0.0, 0.1661], ["Si", 0.1667, 0.1667, 0.1661], ["Si", 0.3333, 0.5, 0.1661], ["Si", 0.5, 0.8333, 0.1661], ["Si", 0.5, 0.3333, 0.1661], ["Si", 0.6667, 0.6667, 0.1661], ["Si", 0.8333, 0.0, 0.1661], ["Si", 0.6667, 0.1667, 0.1661], ["Si", 0.8333, 0.5, 0.1661], ["Si", 0.0, 0.8333, 0.1661], ["Si", 0.0, 0.3333, 0.1661], ["C", 1.0, 0.5, 0.1798], ["C", 0.1667, 0.8333, 0.1798], ["C", 0.0, 0.0, 0.1798], ["C", 0.1667, 0.3333, 0.1798], ["C", 0.3333, 0.6667, 0.1798], ["C", 0.3333, 0.1667, 0.1798], ["C", 0.5, 0.5, 0.1798], ["C", 0.6667, 0.8333, 0.1798], ["C", 0.5, 1.0, 0.1798], ["C", 0.6667, 0.3333, 0.1798], ["C", 0.8333, 0.6667, 0.1798], ["C", 0.8333, 0.1667, 0.1798], ["Si", 1.0, 0.5, 0.2215], ["Si", 0.1667, 0.8333, 0.2215], ["Si", 0.0, 0.0, 0.2215], ["Si", 0.1667, 0.3333, 0.2215], ["Si", 0.3333, 0.6667, 0.2215], ["Si", 0.3333, 0.1667, 0.2215], ["Si", 0.5, 0.5, 0.2215], ["Si", 0.6667, 0.8333, 0.2215], ["Si", 0.5, 1.0, 0.2215], ["Si", 0.6667, 0.3333, 0.2215], ["Si", 0.8333, 0.6667, 0.2215], ["Si", 0.8333, 0.1667, 0.2215], ["C", 0.1667, 0.6667, 0.2353], ["C", 0.3333, 0.0, 0.2353], ["C", 0.1667, 0.1667, 0.2353], ["C", 0.3333, 0.5, 0.2353], ["C", 0.5, 0.8333, 0.2353], ["C", 0.5, 0.3333, 0.2353], ["C", 0.6667, 0.6667, 0.2353], ["C", 0.8333, 0.0, 0.2353], ["C", 0.6667, 0.1667, 0.2353], ["C", 0.8333, 0.5, 0.2353], ["C", 0.0, 0.8333, 0.2353], ["C", 0.0, 0.3333, 0.2353], ["H", 0.1667, 0.6667, 0.2589], ["H", 0.3333, 0.0, 0.2589], ["H", 0.1667, 0.1667, 0.2589], ["H", 0.3333, 0.5, 0.2589], ["H", 0.5, 0.8333, 0.2589], ["H", 0.5, 0.3333, 0.2589], ["H", 0.6667, 0.6667, 0.2589], ["H", 0.8333, 0.0, 0.2589], ["H", 0.6667, 0.1667, 0.2589], ["H", 0.8333, 0.5, 0.2589], ["H", 0.0, 0.8333, 0.2589], ["H", 0.0, 0.3333, 0.2589], ["O", 0.2855, 0.271, 0.7876], ["O", 0.4381, 0.1103, 0.8068], ["B", 0.8475, 0.6134, 0.8498], ["B", 0.2176, 0.3476, 0.6675], ["O", 0.2057, 0.0701, 0.9154], ["O", 0.496, 0.0447, 0.6806], ["O", 0.5791, 0.5871, 0.875], ["O", 0.4159, 0.9378, 0.9026], ["Ge", 0.4013, 0.0433, 0.71], ["B", 0.2712, 0.2095, 0.9059], ["O", 0.2196, 0.9708, 0.8322], ["O", 0.5154, 0.2545, 0.87], ["O", 0.8666, 0.0607, 0.7677], ["O", 0.128, 0.4058, 0.8634], ["O", 0.0427, 0.1405, 0.8065], ["Ge", 0.6044, 0.4367, 0.8823], ["O", 0.0211, 0.4798, 0.9661], ["O", 0.5085, 0.4995, 0.6376], ["Ge", 0.5014, 0.3431, 0.9485], ["O", 0.3511, 0.1878, 0.9652], ["B", 0.4784, 0.7448, 0.9501], ["O", 0.2007, 0.6793, 0.6864], ["B", 0.187, 0.2362, 0.8101], ["O", 0.4177, 0.3144, 0.9133], ["O", 0.5318, 0.0139, 0.9642], ["O", 0.8311, 0.1947, 0.6387], ["Ge", 0.0706, 0.6705, 0.6622], ["O", 0.5499, 0.3998, 0.8222], ["O", 0.4602, 0.7599, 0.9209], ["O", 0.0027, 0.5183, 0.6396], ["O", 0.6786, 0.4866, 0.919], ["O", 0.9763, 0.8508, 0.7962], ["O", 0.4845, 0.219, 0.7244], ["Ge", 0.1537, 0.0722, 0.663], ["O", 0.9929, 0.6861, 0.844], ["Ge", 0.5522, 0.2409, 0.8325], ["O", 0.3718, 0.9079, 0.7351], ["Ge", 0.7534, 0.1161, 0.8467], ["B", 0.8668, 0.9675, 0.8653], ["O", 0.1368, 0.4715, 0.9233], ["B", 0.9026, 0.0786, 0.797], ["O", 0.7779, 0.4911, 0.8655], ["Ge", 0.7894, 0.8987, 0.673], ["O", 0.6529, 0.0799, 0.7569], ["O", 0.7801, 0.6923, 0.8417], ["O", 0.4294, 0.566, 0.7893], ["B", 0.7346, 0.4685, 0.7641], ["O", 0.1483, 0.8264, 0.6394], ["B", 0.7981, 0.1402, 0.7626], ["O", 0.7008, 0.8288, 0.6394], ["O", 0.7938, 0.1528, 0.9635], ["O", 0.3515, 0.6775, 0.9661], ["B", 0.3599, 0.7973, 0.9106], ["O", 0.4968, 0.4891, 0.965], ["O", 0.7069, 0.764, 0.7006], ["B", 0.0764, 0.8907, 0.7742], ["B", 0.662, 0.0888, 0.9489], ["B", 0.6917, 0.7073, 0.8622], ["O", 0.1436, 0.5612, 0.7721], ["B", 0.292, 0.0147, 0.8062], ["O", 0.3088, 0.1433, 0.6396], ["Ge", 0.5094, 0.8994, 0.7548], ["O", 0.2132, 0.7118, 0.9073], ["O", 0.579, 0.7934, 0.7408], ["O", 0.6629, 0.0961, 0.9186], ["O", 0.7765, 0.4436, 0.7375], ["O", 0.7547, 0.0303, 0.6857], ["B", 0.1248, 0.473, 0.8377], ["Ge", 0.9647, 0.4447, 0.7855], ["Ge", 0.4645, 0.4228, 0.7913], ["O", 0.614, 0.7998, 0.9631], ["O", 0.9725, 0.9474, 0.6876], ["Ge", 0.6577, 0.3416, 0.7093], ["O", 0.9555, 0.7983, 0.9154], ["Ge", 0.8639, 0.6171, 0.9281], ["O", 0.8159, 0.643, 0.6386], ["O", 0.595, 0.0299, 0.8677], ["O", 0.5611, 0.0023, 0.6355], ["Ge", 0.6557, 0.4896, 0.6524], ["O", 0.6013, 0.4608, 0.7656], ["O", 0.7847, 0.0359, 0.8155], ["O", 0.9623, 0.5412, 0.9145], ["O", 0.7181, 0.2434, 0.8292], ["O", 0.7505, 0.2797, 0.6882], ["O", 0.8401, 0.6497, 0.9645], ["O", 0.6555, 0.3372, 0.6369], ["O", 0.223, 0.968, 0.7792], ["Ge", 0.0871, 0.9332, 0.9388], ["O", 0.2389, 0.296, 0.8371], ["Ge", 0.3066, 0.6298, 0.7932], ["O", 0.1778, 0.3437, 0.6388], ["B", 0.5892, 0.7692, 0.7116], ["O", 0.9653, 0.6869, 0.6906], ["O", 0.487, 0.7624, 0.6927], ["Ge", 0.0298, 0.8617, 0.8334], ["O", 0.2042, 0.2597, 0.8884], ["O", 0.8836, 0.2872, 0.765], ["O", 0.0067, 0.0132, 0.6376], ["O", 0.3444, 0.6769, 0.637], ["O", 0.2876, 0.4702, 0.6839], ["B", 0.1056, 0.5769, 0.9148], ["B", 0.1005, 0.4277, 0.9514], ["O", 0.0027, 0.9969, 0.9629], ["Ge", 0.3341, 0.6444, 0.6741], ["O", 0.8341, 0.5023, 0.787], ["B", 0.1866, 0.3177, 0.8635], ["O", 0.1866, 0.2249, 0.6826], ["O", 0.9873, 0.9606, 0.8579], ["O", 0.019, 0.8446, 0.7463], ["O", 0.1493, 0.3441, 0.9646], ["O", 0.6307, 0.4684, 0.6895], ["O", 0.2475, 0.5981, 0.8297], ["O", 0.1615, 0.8517, 0.962], ["O", 0.7302, 0.8463, 0.8697], ["O", 0.6451, 0.3261, 0.9646], ["B", 0.5618, 0.0228, 0.897], ["O", 0.4178, 0.8158, 0.7875], ["Ge", 0.0356, 0.8505, 0.7091], ["Ge", 0.6789, 0.1202, 0.6648], ["O", 0.2158, 0.9862, 0.6954], ["O", 0.8832, 0.1044, 0.869], ["O", 0.0004, 0.4045, 0.8213]]}, "definitions": "The barrier for holes is the channel's valence edge less the insulator's, and that for electrons is the insulator's conduction edge less the channel's. By our own rule, the glass's valence edge passes over one filled level for every 20 anions, which in oxides usually puts it 0.2 to 0.7 eV under the highest, and with nitrogen can put it further. Its conduction edge passes over up to as many empty levels that are spread over fewer than ten atoms.", "run_times": ["r²SCAN and HSE06 on the channel's crystal (8 atoms): 8 s on 16 vCPUs (Intel Xeon).", "melt, quench and vibrations of the glass with PET-MAD, 6 runs (121 atoms): 1,031 to 1,606 s each on 4 vCPUs (Intel Xeon).", "r²SCAN relaxation of the glass in the DFT code, 6 runs (121 atoms): 335 to 755 s each on 16 vCPUs (AMD EPYC, Intel Xeon).", "levels of the glass in the DFT code, once with HSE06 and twice with dielectric-dependent PBE0, 6 runs (121 atoms): 396 to 539 s each on 16 vCPUs (AMD EPYC, Intel Xeon).", "melt and quench of the insulator on the channel with PET-MAD, 10 runs (290 atoms): 1,185 to 2,046 s each on 16 vCPUs (AMD EPYC).", "r²SCAN relaxation of the stack in the DFT code, 10 runs (386 atoms): 217 to 989 s each on 16 vCPUs (AMD EPYC, Intel Xeon)."]}